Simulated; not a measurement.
{"formula": "BaMg2Bi2", "space_group": "Fddd", "property": "Bader charges", "method": {"name": "r²SCAN+rVV10, with Bader's analysis of the density", "program": "our DFT code", "known_error": "In our tests on over 100 crystals, our DFT code's and VASP's mean charges of an element differed by 0.01 e in the median, and by about 0.3 e at most, in perchlorates, where our DFT code's match a calculation with all the electrons."}, "notes": ["A Bader charge is not an oxidation state: in a salt it's usually smaller, and in an alloy it also counts how the atoms share the space.", "Our own script averages the atoms' charges, and gives any maximum of the density on a bond between two like atoms of a non-metal or metalloid to those atoms.", "The values leave out spin–orbit coupling.", "The remaining notes are on the crystal's structure and ground state.", "The ground state's two gaps alone don't show whether spin–orbit coupling has inverted the bands.", "Without spin–orbit coupling, the gap in r²SCAN+rVV10 of a compound of Pb, Bi or Po can be far wider than the real one, as it is in PbTe and Bi₂Te₃.", "With spin–orbit coupling a gap in r²SCAN+rVV10 is usually too narrow, unless the bands are inverted, so it needn't be nearer the real one than the gap without."], "values": {"mean_charges_e": {"Ba": 1.35, "Mg": 1.5, "Bi": -2.18}, "mean_basin_volumes_Å3": {"Ba": 32.8, "Mg": 8.4, "Bi": 61.8}}, "structure": {"origin_choice": 2, "cell": {"a": 9.778, "b": 11.835, "c": 11.981}, "sites": [["Ba", "8a", 0.125, 0.125, 0.125], ["Mg", "16f", 0.125, 0.4934, 0.125], ["Bi", "16g", 0.125, 0.125, 0.4161]], "relaxed_in": "r²SCAN+rVV10", "starting_structure": "a calculated one from the Alexandria database"}, "ground_state": {"method": "r²SCAN+rVV10", "program": "our DFT code", "energy_above_hull_meV_per_atom": 87, "magnetic_order": "none"}, "notes_on_the_results": {"notes": ["The remaining notes are on the crystal's structure and ground state.", "The crystal lies 87 meV per atom above another structure of this formula, a measured one (COD 7221204) in space group P-3m1."]}, "run_times": {"this_property": ["Our DFT code, r²SCAN+rVV10 single point with Bader charges (10 atoms, 5×5×5 k-mesh): 40 s on 4 vCPUs (Intel Xeon)."]}}